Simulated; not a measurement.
{"formula": "Rb2IrBr4F2", "space_group": "I4/mmm", "property": "magnetic ordering temperature, exchange couplings and magnons", "method": {"name": "r²SCAN+rVV10 fit to collinear orders' energies, with a classical Monte Carlo", "program": "The DFT code and UppASD 6.0.2", "known_error": "On insulators in our tests, it came within a quarter of the measured ordering temperature for 8 of 17, and was mostly too high."}, "notes": ["These values belong to the calculated collinear order, which may well not be the real one, and another order would have others.", "The couplings are from the energies of collinear orders, with the relaxed crystal held. 10 runs were made, in cells of up to 36 atoms. The k-meshes have 24 to 42 points. The order's distortion, which is averaged out of the structure, is left out of these runs too. It lowers the calculated order, so the model can understate that order's stability and its ordering temperature.", "The Curie–Weiss temperature is much rougher than an ordering temperature, and can have the wrong sign where couplings compete.", "With the same couplings, quantum spins S would have mean-field and Curie–Weiss temperatures (S + 1)/S times as large as these classical ones.", "The values leave out spin–orbit coupling.", "The remaining notes are on the crystal's structure and ground state.", "Without a U, the gap in r²SCAN+rVV10 of a compound with moments on an open d shell can be several times too narrow.", "The magnetic orders were compared without spin–orbit coupling, which is strong on Ir, and can change which is lowest.", "r²SCAN+rVV10 can choose the wrong magnetic order, or give one to a crystal that really has none."], "caution": "Some of these results are doubtful; see the notes after them.", "values": {"curie_temperature_K": null}, "structure": {"cell": {"a": 7.246, "c": 9.486}, "sites": [["Rb", "4d", 0, 0.5, 0.25], ["Ir", "2a", 0, 0, 0], ["Br", "8h", 0.242, 0.242, 0], ["F", "4e", 0, 0, 0.2043]], "relaxed_in": "r²SCAN+rVV10", "starting_structure": "a calculated one, made by putting other elements into a structure from the Materials Project or the Crystallography Open Database and relaxing it with the learned potential PET-OMat"}, "ground_state": {"method": "r²SCAN+rVV10", "program": "dft", "energy_above_hull_meV_per_atom": 56, "magnetic_order": "ferromagnetic", "kind_of_order_is_decided_in_this_method": false}, "notes_on_the_results": {"notes": ["Those differ slightly, which adds to the error of any difference between the runs, and can by itself fail a check.", "The fit is too poor for any of the figures below to be given as a value. Such a misfit comes from couplings of more than two spins, from orbitals that are filled differently in different orders, or from longer couplings than could be fitted.", "They are fitted to E = −Σ J e·e over pairs of unit vectors, so a positive J favours parallel spins. There are 2 couplings, out to 7.2 Å, which take in those of longer bonds. The fit misses the energies by 6.5 meV per spin, where those energies span 32 meV per spin. The spins are Ir 1.0 μB, by the orders' net moments.", "The chief couplings in meV, each with the first atom's number of such neighbours: Ir–Ir +2.93 (8 at 6.98 Å), −4.36 (4 at 7.25 Å).", "All of one atom's couplings add up to: Ir +5.94 meV.", "Cooled in UppASD, the model ends in another collinear order, 5.8 meV per spin below this order. That gain is 66.0% of the cooled state's energy. In that state the Ir–Ir pairs at 6.98 Å that are parallel in this order have a mean cosine of 0.00, and the Ir–Ir pairs at 7.25 Å that are parallel in this order have a mean cosine of −1.00. The gain is under twice what the fit misses its own energies by, so it doesn't show which state is really lower.", "In a classical Monte Carlo (UppASD) the cooled state orders at 28 K, against 68 K in mean field. That state isn't the collinear order that was calculated. In one direction its order has next to no stiffness, since its layers or chains are hardly coupled or since couplings cancel, and a lone layer or chain of such spins never quite orders. So the Monte Carlo's figure is only an estimate: the temperature at which the order spreads across the finite sample that was simulated, or across one of its layers. Whether and where the real crystal orders would depend on its anisotropy and on quantum fluctuations, which are left out. The Curie–Weiss temperature is +23 K for these classical spins.", "The remaining notes are on the crystal's structure and ground state.", "The magnetic order is undecided, since the lowest states are too close to rank with confidence.", "The gap depends on the order: in r²SCAN+rVV10 and on the same k-points, another state, with opposed spins and no net moment, has a gap that is 0.12 eV wider.", "A distortion to a lower symmetry strains the crystal by up to 0.2%, which is averaged out in the structure that is given."]}, "run_times": {"this_property": ["r²SCAN+rVV10 single point, 8 runs (spin-polarised): from 7 s (18 atoms, 36 k-points) to 56 s (36 atoms, 24 k-points) on 16 vCPUs (Intel Xeon), summing to 3.4 min.", "r²SCAN+rVV10 single point, 2 runs (18 atoms, 36 k-points, spin-polarised): 57 to 73 s each on 4 vCPUs (Intel Xeon).", "UppASD, classical Heisenberg Monte Carlo temperature scan with the model's ground state (4 spins and 24 couplings per cell, supercells of some thousands of spins): 32 s on 16 vCPUs (Intel Xeon).", "Together these used 71 vCPU-minutes."]}}